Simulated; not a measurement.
{"reaction": "[Fe(H₂O)₆]³⁺ + C₆H₅O₃⁻ ⇌ [Fe(C₆H₅O₃)(H₂O)₄]²⁺ + 2 H₂O", "what": "Binding of C₆H₅O₃⁻, to give Fe(III) with 1 × maltolate, at a net charge of +2", "ligand": {"name": "maltolate", "as_a_neutral_molecule": "C₆H₆O₃", "SMILES_without_its_movable_protons,_and_with_its_donors_numbered": "Cc1occc(=[O:1])c1[O-:2]"}, "about": "An equilibrium in water at 25 °C and infinite dilution, of the sort that decides what wet etches, cleans and polishes dissolve and keep in solution. A complex here has one central atom, and is given in its lowest form found, with whatever number of bound waters that has. Ions and ligands are crossed to fill series, so many of these species would really precipitate, polymerise or react further, or form too slowly to be seen, and none of that is considered.", "series": ["Binding of C₆H₅O₃⁻, to give M(III) with 1 × maltolate, at a net charge of +2", "Binding of L, with a charge of −1, to give Fe(III) with 1 × L, at a net charge of +2", "Binding of C₆H₅O₃⁻, to give Fe(III) with n × maltolate, at a net charge of +3 − n"], "method": {"solvent": "There are two models of the water, both inside a continuum. The fuller one gives each solute 12 explicit outer waters, beyond any that are bound to its centre. The other has no outer waters. The continuum has no hydrogen bonds, and hydrates small or highly charged ions too weakly, so without outer waters a reaction that neutralises charge is often too favourable by many powers of ten.", "structures": "The learned potential OrbMol-v2, with a cheap continuum and corrections from DFT, searched the number of bound waters, the donors, the protons' places, the shape and the conformation. The lowest forms were then relaxed in B3LYP-D4 by PySCF, in C-PCM water with SMD's radii, with def2-SVP on H to F, def2-TZVP on heavier atoms (less the main groups' f functions), and diffuse functions on N, chalcogens and halogens. They were ranked by their free energy in ωB97M-V, the main method, less 8 kJ/mol for each bound water, which is our estimate of its gain from outer waters. The lowest was given outer waters, as were any close second and any likely form with one or two more bound waters, which may last only among outer ones. The lowest of those was then taken, by that method and the potential's vibrations, or by DFT's own where those were in doubt. It's used in every method. The model with no outer waters uses the form from which that cluster was begun, which needn't be its own lowest. Except under its clusters, a species is described below as it is with no outer waters.", "outer_waters": "The learned potential searched about 250 arrangements of the outer waters on that form, and B3LYP-D4 relaxed the whole of the likeliest cluster in which the solute keeps its protons and ligands. Its vibrations are from one-sided differences of DFT's forces, less the potential's estimate of their anharmonic error. A solute X has the chemical potential of X(H₂O)₁₂, less that of (H₂O)₁₂ at a twelfth of the liquid's concentration. One minimum so stands for the liquid's many arrangements. Bound waters may come off as it relaxes, which leaves more than 12 outer ones, and those further ones are subtracted at water's own chemical potential. The solute's conformation isn't searched again among the waters, so it may keep an inner hydrogen bond that they would really open. A free ligand, or an ion with only water's ligands, usually has the mean of two or three independent searches. Any CCSD(T) value with outer waters is ωB97M-V's, plus what CCSD(T) changes in the reaction without them, in which each proton is for this counted as H₃O⁺ less H₂O. There is none if a species has another form among the waters.", "free_energies": "All methods share the terms for nuclear motion: a rigid rotor with B3LYP-D4's unscaled harmonic vibrations, from differences of its forces, with Grimme's free-rotor entropy for modes under about 100 cm⁻¹. Small imaginary wavenumbers, which waters' nearly free turns often give, count as real. The terms include the spin's multiplicity and the symmetry number, which for a complex and its clusters is that of its donors on the nearest ideal polyhedron, halved if it's chiral and its ligand isn't. A linear complex has the whole molecule's, if that is larger. Other forms, conformers and orbital degeneracy aren't counted. Solutes are at 1 mol/L, and water is the pure liquid.", "stand_ins": "So it searched again, with a closed-shell element standing in for the centre, for the forms of [Fe(C₆H₅O₃)(H₂O)₄]²⁺. DFT relaxed both results with the real element, and the second was taken if it was clearly lower or a new form.", "energies": "Final energies are single points by PySCF, in the def2-TZVPD basis with density fitting, in SMD's continuum of water at 25 °C, with SMD18's radii for Br and I and at least 2 Å for each metal. Elements past Kr have def2's scalar-relativistic core potentials, and there is no other relativity, no spin–orbit coupling and no counterpoise correction. The second continuum is C-PCM, with 1.2 times the van der Waals radii (1.32 Å for H, and at least 2.4 Å for metals) and no surface tensions. The values in a vacuum are on the same structures. There most ions with two or more negative charges don't bind their last electrons, which only the basis holds in. Open shells are unrestricted. Several fillings of the centre's open shell were tried where its levels lie close.", "water": "With outer waters, a water molecule's chemical potential is the step from (H₂O)₁₂ to (H₂O)₁₃, by the means of about 16 searches of each. Without them, it's that of one molecule in the continuum, at 55.34 mol/L.", "properties": "Charges, spins and Wiberg's bond orders are of ωB97M-V's orbitals in SMD, in intrinsic atomic orbitals that are built on the free atoms' Hartree–Fock orbitals. The frontier levels are that calculation's too, where the lowest empty one is often a diffuse state, and the dipole is about the centre of mass.", "tests": "Of 464 species that were searched again with twice the starts, 13 came out over 14 kJ/mol lower with outer waters, which is 2.5 powers of ten in a constant, and 13 as much higher. The largest fall was 25 kJ/mol. Of 925 searches of outer waters on ions that had several, 1 ended over 25 kJ/mol above their middle one, or the lower of two. Such a stray is left out, but wouldn't be noticed in a complex with a ligand, which nearly always has only one. In 189 reactions with no outer waters, ωB97M-V/def2-QZVPPD was 2.9 kJ/mol from the main method on average (4.2% of their free energies' mean size). In 189 reactions with no outer waters, ωB97M-V by Psi4 was 0.9 kJ/mol from the main method on average (1.3% of their free energies' mean size).", "runs": "The runs below include those on rival forms, whose warnings needn't apply to the forms that are used."}, "results": [{"model": "with 12 outer waters", "equation": "[Fe(H₂O)₆]³⁺ + C₆H₅O₃⁻ ⇌ [Fe(C₆H₅O₃)(H₂O)₄]²⁺ + 2 H₂O", "known_error": "Against 553 binding constants that were measured, or follow from measured constants, ωB97M-V's values with 12 outer waters were 2.5 powers of ten off on average (50% of their mean size), with a mean error of +1.8. The other methods' average misses were: PBE0-D3(BJ) 3.3, r²SCAN-D4 2.9, CCSD(T) 2.5 (on 131). Between like-charged cases that differ only in the ion or the ligand, the 2741 changes were off by 67% of their measured mean size, and 92% of the 1754 of a power of ten or more had the right sign. Within one oxidation state, the 2708 changes were off by 67% of their measured mean size, and 92% of the 1736 of a power of ten or more had the right sign. The check of ωB97M-V, whose marks were 2 powers of ten, 50% and 85%, was missed. For the 172 with a ligand that we class, like this one, as binding by two donors, the mean error was +2.3, with a standard deviation of 1.8. For the 51 with this case's charges, the mean error was +0.3, with a standard deviation of 2.1. For the 19 with this ion, the mean error was +2.4, with a standard deviation of 4.2. Too few have this ligand to give an error for those.", "scatter": "Independent searches of one solute's outer waters scatter by about 6 kJ/mol, which here is a standard deviation of about 1.3 in the value.", "log₁₀ K of binding": {"ωB97M-V": 14.3, "PBE0-D3(BJ)": 15.0, "r²SCAN-D4": 14.6}, "agreement": "The 3 methods agree in sign, and span 0.7, or 5% of ωB97M-V's value. They share the structures and the model of the water, whose errors aren't in that spread."}, {"model": "with no outer waters", "equation": "[Fe(H₂O)₆]³⁺ + C₆H₅O₃⁻ ⇌ [Fe(C₆H₅O₃)(H₂O)₄]²⁺ + 2 H₂O", "known_error": "Against 553 binding constants that were measured, or follow from measured constants, ωB97M-V's values with no outer waters were 9.3 powers of ten off on average (185% of their mean size), with a mean error of +9.3. The other methods' average misses were: PBE0-D3(BJ) 10.0, r²SCAN-D4 10.1, LC-ωPBE-D3(BJ) 10.4, CCSD(T) 9.1 (on 188). Between like-charged cases that differ only in the ion or the ligand, the 2741 changes were off by 121% of their measured mean size, and 93% of the 1754 of a power of ten or more had the right sign. Within one oxidation state, the 2708 changes were off by 120% of their measured mean size, and 93% of the 1736 of a power of ten or more had the right sign. The check of ωB97M-V, whose marks were 2 powers of ten, 50% and 85%, was missed. For the 172 with a ligand that we class, like this one, as binding by two donors, the mean error was +9.8, with a standard deviation of 4.6. For the 51 with this case's charges, the mean error was +10.5, with a standard deviation of 5.4. For the 19 with this ion, the mean error was +18.2, with a standard deviation of 9.7. Too few have this ligand to give an error for those.", "log₁₀ K of binding": {"ωB97M-V": 29.4, "PBE0-D3(BJ)": 30.5, "r²SCAN-D4": 31.7, "LC-ωPBE-D3(BJ)": 30.6}, "agreement": "The 4 methods agree in sign, and span 2.3, or 8% of ωB97M-V's value. They share the structures and the model of the water, whose errors aren't in that spread.", "in_another_continuum": {"ωB97M-V in C-PCM": 40.4}}], "free_energy's_parts_kJ_per_mol": {"ωB97M-V energy in a vacuum": -1539.1, "ωB97M-V SMD solvation": 1383.4, "B3LYP-D4 nuclear motion, with spin and symmetry": -11.9, "total with no outer waters": -167.7, "ωB97M-V change to the model with outer waters": 86.2, "total with 12 outer waters": -81.5}, "species": [{"species": "[Fe(H₂O)₆]³⁺", "spin": "sextet", "spins_tried": ["sextet"], "ωB97M-V_⟨S²⟩": 8.754, "coordination_number": 6, "shape": "octahedral", "bonds_to_the_centre": [{"donor": "H₂O", "B3LYP-D4_lengths_Å": [2.031, 2.032, 2.033, 2.034, 2.035, 2.036], "ωB97M-V_bond_orders": [0.27, 0.26, 0.27, 0.27, 0.27, 0.27]}], "ωB97M-V_charges_e": {"Fe": 2.03, "H₂O, on average": 0.16}, "ωB97M-V_spin_on_the_centre": 4.42, "most_positive_proton": {"on": "O", "ωB97M-V_charge_e": 0.46, "B3LYP-D4_bond_length_Å": 0.974}, "ωB97M-V_levels_eV": {"highest filled": -12.939, "lowest empty": -2.692}, "ωB97M-V_dipole_D": 3.85, "ωB97M-V_SMD_solvation_energy_kJ_per_mol": -1959.8, "B3LYP-D4_zero_point_energy_kJ_per_mol": 389.2, "symmetry_number": 24, "searched": {"relaxations by the learned potential": 264, "constitutions ranked by DFT": 7, "forms that DFT began to relax": 4}, "its_clusters_with_outer_waters": [{"hydrogen_bonds_given_to_the_outer_waters": 12, "hydrogen_bonds_taken_from_them": 2, "ωB97M-V_charge_on_them_e": 1.03, "B3LYP-D4_bonds_to_the_centre_Å": {"H₂O": [2.023, 2.024, 2.038, 2.044, 2.055, 2.057]}, "ωB97M-V_chemical_potential_less_that_with_no_outer_waters_kJ_per_mol": -102.1}, {"hydrogen_bonds_given_to_the_outer_waters": 12, "hydrogen_bonds_taken_from_them": 1, "ωB97M-V_charge_on_them_e": 1.04, "B3LYP-D4_bonds_to_the_centre_Å": {"H₂O": [2.01, 2.022, 2.025, 2.03, 2.066, 2.083]}, "ωB97M-V_chemical_potential_less_that_with_no_outer_waters_kJ_per_mol": -101.3}, {"hydrogen_bonds_given_to_the_outer_waters": 12, "hydrogen_bonds_taken_from_them": 1, "ωB97M-V_charge_on_them_e": 1.06, "B3LYP-D4_bonds_to_the_centre_Å": {"H₂O": [2.021, 2.022, 2.025, 2.046, 2.066, 2.074]}, "ωB97M-V_chemical_potential_less_that_with_no_outer_waters_kJ_per_mol": -102.6}]}, {"species": "C₆H₅O₃⁻", "spin": "singlet", "ωB97M-V_most_negative_donor's_charge_e": -0.86, "ωB97M-V_levels_eV": {"highest filled": -7.377, "lowest empty": 1.09}, "ωB97M-V_dipole_D": 13.27, "ωB97M-V_SMD_solvation_energy_kJ_per_mol": -294.1, "B3LYP-D4_zero_point_energy_kJ_per_mol": 259.9, "symmetry_number": 1, "searched": {"relaxations by the learned potential": 132, "constitutions ranked by DFT": 1, "forms that DFT began to relax": 4}, "its_clusters_with_outer_waters": [{"hydrogen_bonds_given_to_the_outer_waters": 0, "hydrogen_bonds_taken_from_them": 5, "ωB97M-V_charge_on_them_e": -0.43, "ωB97M-V_chemical_potential_less_that_with_no_outer_waters_kJ_per_mol": -22.9}, {"hydrogen_bonds_given_to_the_outer_waters": 0, "hydrogen_bonds_taken_from_them": 5, "ωB97M-V_charge_on_them_e": -0.38, "ωB97M-V_chemical_potential_less_that_with_no_outer_waters_kJ_per_mol": -21.8}, {"hydrogen_bonds_given_to_the_outer_waters": 0, "hydrogen_bonds_taken_from_them": 5, "ωB97M-V_charge_on_them_e": -0.41, "ωB97M-V_chemical_potential_less_that_with_no_outer_waters_kJ_per_mol": -21.7}]}, {"species": "[Fe(C₆H₅O₃)(H₂O)₄]²⁺", "spin": "sextet", "spins_tried": ["sextet"], "ωB97M-V_⟨S²⟩": 8.76, "coordination_number": 6, "shape": "octahedral", "opposite_each_other": ["H₂O and H₂O", "H₂O and carbonyl O of C₆H₅O₃", "H₂O and phenolic O of C₆H₅O₃"], "bonds_to_the_centre": [{"donor": "phenolic O of C₆H₅O₃", "B3LYP-D4_lengths_Å": [1.932], "ωB97M-V_bond_orders": [0.53]}, {"donor": "carbonyl O of C₆H₅O₃", "B3LYP-D4_lengths_Å": [2.043], "ωB97M-V_bond_orders": [0.32]}, {"donor": "H₂O", "B3LYP-D4_lengths_Å": [2.089, 2.1, 2.102, 2.102], "ωB97M-V_bond_orders": [0.21, 0.22, 0.22, 0.2]}], "ωB97M-V_charges_e": {"Fe": 1.89, "C₆H₅O₃": -0.4, "H₂O, on average": 0.13}, "ωB97M-V_spin_on_the_centre": 4.29, "most_positive_proton": {"on": "O", "ωB97M-V_charge_e": 0.449, "B3LYP-D4_bond_length_Å": 0.973}, "ωB97M-V_levels_eV": {"highest filled": -8.947, "lowest empty": -1.979}, "ωB97M-V_dipole_D": 13.62, "ωB97M-V_SMD_solvation_energy_kJ_per_mol": -809.0, "B3LYP-D4_zero_point_energy_kJ_per_mol": 526.8, "symmetry_number": 1, "searched": {"relaxations by the learned potential": 640, "constitutions ranked by DFT": 92, "forms that DFT began to relax": 18}, "other_forms": [{"form": "[Fe(C₆H₆O₃)(OH)(H₂O)₄]²⁺", "spin": "sextet", "shape": "octahedral", "donors": {"phenolic O of C₆H₆O₃": 1, "H₂O": 4, "OH": 1}, "the_ligands'_movable_protons_are_on": {"carbonyl O": 1}, "free_energy_above_it_with_no_outer_waters_kJ_per_mol": {"ωB97M-V": 27.8, "PBE0-D3(BJ)": 27.2, "r²SCAN-D4": 25.8, "LC-ωPBE-D3(BJ)": 29.7}}], "B3LYP-D4_harmonic_wavenumbers_cm⁻¹": "40 57 66 69 81 98 114 131 139 143 160 167 172 185 197 201 224 248 295 326 346 353 353 376 399 409 413 418 499 525 533 546 558 604 610 616 626 632 736 771 846 863 941 974 1026 1065 1101 1223 1266 1309 1364 1399 1405 1413 1451 1534 1562 1570 1571 1575 1575 1632 3036 3110 3174 3233 3257 3730 3731 3733 3734 3806 3809 3811 3812", "B3LYP-D4_atoms_Å": "Fe 0.000 0.000 0.000; C -1.898 -2.444 3.848; C -2.374 -2.285 2.456; O -3.527 -2.919 2.176; C -4.100 -2.891 0.966; C -3.560 -2.212 -0.085; C -2.343 -1.515 0.131; O -1.710 -0.832 -0.748; C -1.750 -1.568 1.447; O -0.621 -0.906 1.590; H -1.683 -3.506 4.053; H -0.989 -1.853 4.010; H -2.681 -2.119 4.554; H -5.027 -3.464 0.936; H -4.052 -2.212 -1.057; O 1.208 -1.605 -0.619; O -0.927 1.816 0.502; O 0.286 0.839 -1.906; O 1.740 0.822 0.811; H 1.426 -2.273 0.053; H 2.037 -1.404 -1.086; H -1.147 1.945 1.440; H -0.506 2.640 0.203; H 1.185 1.137 -2.127; H -0.020 0.315 -2.667; H 1.652 1.475 1.526; H 2.454 0.215 1.072", "its_clusters_with_outer_waters": [{"hydrogen_bonds_given_to_the_outer_waters": 8, "hydrogen_bonds_taken_from_them": 3, "ωB97M-V_charge_on_them_e": 0.57, "B3LYP-D4_bonds_to_the_centre_Å": {"phenolic O of C₆H₅O₃": [1.984], "carbonyl O of C₆H₅O₃": [2.076], "H₂O": [2.007, 2.054, 2.054, 2.109]}, "ωB97M-V_chemical_potential_less_that_with_no_outer_waters_kJ_per_mol": -56.0}], "the_first_cluster's_B3LYP-D4_atoms_Å": "Fe 0.000 0.000 0.000; C -1.266 -3.024 3.753; C -1.874 -2.820 2.415; O -2.969 -3.571 2.169; C -3.644 -3.510 1.019; C -3.277 -2.681 0.002; C -2.137 -1.857 0.191; O -1.671 -1.032 -0.674; C -1.436 -1.941 1.445; O -0.376 -1.153 1.570; H -1.448 -4.049 4.102; H -0.186 -2.830 3.713; H -1.707 -2.324 4.484; H -4.496 -4.190 1.001; H -3.847 -2.655 -0.927; O 1.251 -1.479 -0.834; O -1.129 1.578 0.675; O 0.043 0.938 -1.827; O 1.623 0.861 0.807; H 1.547 -2.098 -0.124; H 2.091 -1.128 -1.229; H -1.042 1.778 1.662; H -0.932 2.432 0.204; H 0.942 1.285 -2.109; H -0.339 0.394 -2.563; H 1.774 1.847 0.852; H 2.480 0.370 0.964; O 2.003 -2.712 1.481; H 2.012 -3.645 1.740; H 1.187 -2.329 1.859; O 0.698 -0.076 3.898; H 0.339 -0.551 3.115; H 1.625 0.093 3.674; O 1.938 3.483 0.871; H 2.821 3.849 0.709; H 1.610 3.889 1.714; O 3.668 -0.461 -1.542; H 3.945 -0.504 -0.594; H 4.318 -0.974 -2.045; O 2.457 1.840 -2.389; H 3.008 1.058 -2.146; H 2.642 2.006 -3.326; O -1.238 5.756 1.464; H -1.021 5.210 0.672; H -1.046 6.670 1.204; O 0.606 4.480 3.001; H 0.956 4.993 3.745; H -0.049 5.064 2.539; O -0.849 2.122 3.236; H -0.255 1.405 3.560; H -0.308 2.944 3.255; O 3.786 -0.610 1.164; H 4.416 -0.386 1.892; H 3.335 -1.447 1.412; O -0.412 3.933 -0.440; H -0.415 4.004 -1.407; H 0.534 3.853 -0.171; O -1.366 -0.730 -3.415; H -0.881 -1.460 -3.828; H -1.669 -1.080 -2.550; O 5.511 0.022 3.191; H 6.440 0.062 2.914; H 5.337 0.892 3.584"}], "run_times": ["a search by a learned potential (OrbMol-v2, with a cheap continuum), with single points by B3LYP-D4 in C-PCM water in PySCF, 4 runs (3 to 33 atoms): 18 to 2,455 s each on 8 vCPUs (AMD EPYC, Intel Xeon).", "relaxation of the likeliest forms by B3LYP-D4 in C-PCM water, in PySCF (22 atoms): 554 s on 8 vCPUs (AMD EPYC).", "a search by a learned potential (OrbMol-v2, with a cheap continuum), with single points and forces by B3LYP-D4 in C-PCM water in PySCF, 3 runs (22 to 33 atoms): 166 to 3,656 s each on 8 vCPUs (AMD EPYC).", "relaxation of the likeliest forms by B3LYP-D4 in C-PCM water, in PySCF, 2 runs (3 to 14 atoms): 17 to 146 s each on 4 vCPUs (AMD EPYC).", "vibrations by B3LYP-D4 in C-PCM water, in PySCF, 2 runs (3 to 14 atoms): 5 to 572 s each on 4 vCPUs (AMD EPYC).", "def2-TZVPD single points in PySCF, in four functionals in SMD water, and in ωB97M-V also in C-PCM and a vacuum, 6 runs (3 to 22 atoms): 11 to 854 s each on 4 vCPUs (AMD EPYC, Intel Xeon).", "vibrations by B3LYP-D4 in C-PCM water, in PySCF, 2 runs (19 to 27 atoms): 302 to 1,740 s each on 16 vCPUs (AMD EPYC).", "a search of outer waters by a learned potential (OrbMol-v2, with a cheap continuum), 7 runs (50 to 63 atoms): 899 to 1,501 s each on 32 vCPUs (AMD EPYC).", "relaxation with outer waters by B3LYP-D4 in C-PCM water, in PySCF, 6 runs (50 to 55 atoms): 469 to 1,663 s each on 16 vCPUs (AMD EPYC, Intel Xeon).", "vibrations with outer waters by B3LYP-D4 in C-PCM water, in PySCF, 20 runs (50 to 63 atoms): 1,047 to 7,092 s each on 32 vCPUs (AMD EPYC, Intel Xeon).", "def2-TZVPD single points in PySCF, in three functionals in SMD water, 6 runs (50 to 55 atoms): 1,235 to 1,897 s each on 16 vCPUs (AMD EPYC, Intel Xeon).", "relaxation of the likeliest forms by B3LYP-D4 in C-PCM water, in PySCF, 2 runs (30 atoms): 2,415 to 3,377 s each on 16 vCPUs (AMD EPYC, Intel Xeon).", "a search by a learned potential (OrbMol-v2, with a cheap continuum and a closed-shell stand-in for the centre), with single points and forces by B3LYP-D4 in C-PCM water in PySCF (30 atoms): 1,202 s on 8 vCPUs (AMD EPYC).", "def2-TZVPD single points in PySCF, in four functionals in SMD water, and in ωB97M-V also in C-PCM and a vacuum, 4 runs (27 to 30 atoms): 1,044 to 1,938 s each on 8 vCPUs (AMD EPYC, Intel Xeon).", "vibrations by B3LYP-D4 in C-PCM water, in PySCF (30 atoms): 1,393 s on 32 vCPUs (Intel Xeon).", "relaxation with outer waters by B3LYP-D4 in C-PCM water, in PySCF (63 atoms): 1,633 s on 32 vCPUs (AMD EPYC).", "def2-TZVPD single points in PySCF, in three functionals in SMD water (63 atoms): 1,877 s on 32 vCPUs (AMD EPYC)."]}